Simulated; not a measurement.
{"formula": "LaCo2Ga", "space_group": "R-3m", "property": "electric field gradients and quadrupole couplings", "method": {"name": "r²SCAN", "program": "dft", "known_error": "In our tests on 74 crystals, none a known magnet or with a U, 83 quadrupole couplings lay typically 10% from the measured ones, but small ones can be far off, and in four salts with nearly degenerate d orbitals Fe's Mössbauer splittings were mostly 1.6 to 3 times too large."}, "notes": ["The gradients are for atoms at rest. Vzz is the tensor's principal value of largest size. A coupling is the size of eQVzz/h, for the isotope's tabulated quadrupole moment Q (Stone, IAEA, INDC(NDS)-0833, 2021).", "The gradients are those of the magnetic state, whose order, uneven filling of the orbitals or slight distortion can give a site a gradient or an asymmetry that the structure's symmetry forbids. Where it makes a site's atoms differ, the largest is given. An NQR line leaves out the hyperfine field of that order, which would split it.", "The remaining notes are on the crystal's structure and ground state.", "r²SCAN puts the magnetic metals Cr, Fe and Co too low in energy beside many of their compounds, so one that has been made can seem unstable, most of all where that element is among its competing phases.", "r²SCAN can give a metal moments that are too large, or that the real one lacks, and can choose the wrong order."], "caution": "Some of these results are doubtful; see the notes after them.", "values": {"sites": {"La": {"Vzz_1e21_V_per_m2": -11.7, "asymmetry": 0.0, "isotope": "139La", "quadrupole_coupling_size_MHz": 58.2, "highest_NQR_line_MHz": 12.5}, "Co": {"Vzz_1e21_V_per_m2": 5.48, "asymmetry": 0.0, "isotope": "59Co", "quadrupole_coupling_size_MHz": 55.7, "highest_NQR_line_MHz": 11.9}, "Ga": {"Vzz_1e21_V_per_m2": 10.5, "asymmetry": 0.0, "Vzz_axis": "along c", "isotope": "69Ga", "quadrupole_coupling_size_MHz": 43.4, "highest_NQR_line_MHz": 21.7}}}, "structure": {"cell": {"a": 4.194, "c": 15.423}, "sites": [["La", "3a", 0, 0, 0], ["Co", "6c", 0, 0, 0.178], ["Ga", "3b", 0, 0, 0.5]], "relaxed_in": "r²SCAN", "starting_structure": "a calculated one from the Alexandria database"}, "ground_state": {"method": "r²SCAN", "program": "dft", "energy_above_hull_meV_per_atom": 99, "magnetic_order": "antiferromagnetic"}, "notes_on_the_results": {"notes": ["By Löwdin's projections, Ga's p orbital along the axis of Vzz holds 0.91 electrons, and the two across it 0.98 each on average. These counts move charge from anions to cations, so they compare only between sites with like neighbours, and to about 0.03 electron. In our tests an imbalance of under 0.2 electron followed the gradient poorly.", "At La and Co, a coarser mesh of k-points may change the gradient by up to a quarter, or by 0.04 × 10²¹ V/m² where it is small.", "The remaining notes are on the crystal's structure and ground state.", "Another structure of this formula, one from Alexandria in space group Pmma, lies 46 meV per atom below the crystal."]}, "run_times": {"this_property": ["r²SCAN single point with electric field gradients, 2 runs (8 atoms, spin-polarised): 34 s (1,350 k-points) and 40 s (3,267 k-points) on 16 vCPUs.", "r²SCAN single point (8 atoms, 1,728 k-points, spin-polarised): 37 s on 16 vCPUs (AMD EPYC).", "Together these used 30 vCPU-minutes."]}}